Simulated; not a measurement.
{"formula": "Sr2Pt4AuSn3", "space_group": "P-4m2", "property": "electric field gradients and quadrupole couplings", "method": {"name": "r²SCAN", "program": "dft", "known_error": "These runs use's own PAW data, which differ from the ground state's."}, "notes": ["The gradients are for atoms at rest. Vzz is the tensor's principal value of largest size. A coupling is the size of eQVzz/h, for the isotope's tabulated quadrupole moment Q (Stone, IAEA, INDC(NDS)-0833, 2021). A site's number counts its element's sites in the structure's order.", "Spin–orbit coupling is left out, which can move the gradients at and beside Pt, Au and Sn. In our tests it moved some heavy elements' by next to nothing, and Bi's in Bi₂Se₃ by over half."], "structure": {"cell": {"a": 4.578, "c": 10.87}, "sites": [["Sr", "2g", 0, 0.5, 0.2547], ["Pt", "1a", 0, 0, 0], ["Pt", "1b", 0.5, 0.5, 0], ["Pt", "2g", 0, 0.5, 0.6359], ["Au", "1c", 0.5, 0.5, 0.5], ["Sn", "1d", 0, 0, 0.5], ["Sn", "2g", 0, 0.5, 0.8751]], "relaxed_in": "r²SCAN", "starting_structure": "a calculated one from the Alexandria database"}, "values": {"sites": {"Sr": {"Vzz_1e21_V_per_m2": 1.3, "asymmetry": 0.25, "isotope": "87Sr", "quadrupole_coupling_size_MHz": 9.57, "highest_NQR_line_MHz": 1.59}, "Pt1": {"Vzz_1e21_V_per_m2": 6.49, "asymmetry": 0.0}, "Pt2": {"Vzz_1e21_V_per_m2": 6.1, "asymmetry": 0.0}, "Pt3": {"Vzz_1e21_V_per_m2": -5.44, "asymmetry": 0.46}, "Au": {"Vzz_1e21_V_per_m2": 4.79, "asymmetry": 0.0, "Vzz_axis": "along c", "isotope": "197Au", "quadrupole_coupling_size_MHz": 63.4, "highest_NQR_line_MHz": 31.7}, "Sn1": {"Vzz_1e21_V_per_m2": -11.2, "asymmetry": 0.0}, "Sn2": {"Vzz_1e21_V_per_m2": -5.37, "asymmetry": 0.12}}}, "ground_state": {"method": "r²SCAN", "program": "dft", "energy_above_hull_meV_per_atom": 46, "magnetic_order": "none"}, "notes_on_the_results": {"notes": ["By Löwdin's projections in the DFT code, Au's d orbitals hold 9.70 electrons, and dxy + dx²−y² − (dxz + dyz)/2 − dz² is −0.02, with z along the axis of Vzz. These counts move charge from anions to cations, so they compare only between sites with like neighbours, and to about 0.03 electron. A positive imbalance makes Vzz more positive, but uneven p orbitals, which aren't counted, often outweigh it.", "The gradient at Pt1, Pt2 and Pt3 is what is left of large parts that cancel.", "The gradient at Au is less sure than the known error says. Those of linear gold(I) were 11 to 38% too small, and those of square-planar gold(III) up to 1.9 mm/s off, most of all where the measured one is near zero.", "At Sr, Pt1, Pt2, Pt3, Sn1 and Sn2, a coarser mesh of k-points may change the gradient by up to a quarter, or by 0.04 × 10²¹ V/m² where it is small.", "We haven't compared a gradient at Pt1, Pt2 and Pt3 with measurement, so the known error doesn't cover it."]}, "run_times": {"this_property": ["r²SCAN single point with electric field gradients (10 atoms, 1,690 k-points): 2.0 min on 4 vCPUs (Intel Xeon).", "r²SCAN single point with electric field gradients on a coarser k-mesh as a check (10 atoms, 784 k-points): 1.9 min on 4 vCPUs (Intel Xeon).", "r²SCAN single point (10 atoms, 384 k-points): 39 s on 4 vCPUs (AMD EPYC).", "Together these used 18 vCPU-minutes."]}}